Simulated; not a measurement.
{"formula": "CaMgPd2Ge2", "space_group": "P-3m1", "property": "band gap", "method": {"name": "HSE06, without phonons or spin–orbit coupling", "program": "dft", "known_error": "In our tests HSE06 closed several narrow gaps, of up to 0.3 eV, and an optical one of 0.75 eV. A zero can also be false where the real crystal has a lower symmetry."}, "structure": {"cell": {"a": 4.331, "c": 6.988}, "sites": [["Ca", "1a", 0, 0, 0], ["Mg", "1b", 0, 0, 0.5], ["Pd", "2d", "1/3", "2/3", 0.331], ["Ge", "2d", "1/3", "2/3", 0.7191]], "relaxed_in": "r²SCAN", "starting_structure": "a calculated one from the Alexandria database"}, "values": {"band_gap_eV": 0.0}, "ground_state": {"method": "r²SCAN", "program": "dft", "energy_above_hull_meV_per_atom": 10, "band_gap_eV": 0.0, "magnetic_order": "none"}, "run_times": {"this_property": ["HSE06 single point with band energies (6 atoms, 196 k-points, bands at 6 k-points): 71 s on 16 vCPUs (AMD EPYC)."]}}